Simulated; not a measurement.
{"formula": "La2Ir4GaSb3", "space_group": "P-4m2", "property": "optical response and colour of a metal", "method": {"name": "r²SCAN", "program": "dft", "known_error": "In our tests on 21 metals, its reflectance near 633 nm missed the measured one by 4 percentage points in the median, but by 19 to 28 in copper, TiN and AuAl₂, and in an earlier test by 38 in VN."}, "notes": ["The spectrum is that of independent particles, without local fields or spin–orbit coupling. The free electrons' damping isn't calculated, but taken as 0.1 eV. The transitions between bands are smeared by 0.1 eV, and their lifetimes, which would smooth peaks and dips, are left out.", "A reflectance is a flat surface's at normal incidence, and the colour is that of its mirror reflection in daylight. They and ε are means over polarisations. The film is free-standing and has that mean ε, and the sunlight is AM1.5G. The sphere is far smaller than the wavelength, and a value for a range is a mean over photon energy.", "r²SCAN misplaces the f levels of La, so the transitions from or to them are unreliable.", "The lowest plasmon is taken as the first energy at which ε₁ rises through zero with an ε₂ under 2, or under 5 if that zero is sharp. The strongest peak of energy loss can lie far higher. Over 8 eV ε₁ often grazes zero, so the plasmon can be many eV wide, and another zero could have counted. Its energy hasn't been tested against measurement."], "structure": {"cell": {"a": 4.401, "c": 10.837}, "sites": [["La", "2g", 0, 0.5, 0.2588], ["Ir", "1a", 0, 0, 0], ["Ir", "1b", 0.5, 0.5, 0], ["Ir", "2g", 0, 0.5, 0.626], ["Ga", "1c", 0.5, 0.5, 0.5], ["Sb", "1d", 0, 0, 0.5], ["Sb", "2g", 0, 0.5, 0.8633]], "relaxed_in": "r²SCAN", "starting_structure": "a calculated one from the Alexandria database"}, "values": {"unscreened_plasma_energy_of_free_electrons_eV": 3.37, "least_unscreened_plasma_energy_over_polarisations_eV": 2.25, "polarisation_of_plasmon_and_onset": "across c", "lowest_plasmon_eV": 16.0, "interband_onset_eV": null, "reflectance_percent": {"450 nm": 43, "550 nm": 42, "633 nm": 44, "650 nm": 45}, "permittivity_at_633_nm": {"ε1": 2.7, "ε2": 13}, "interband_ε2": {"0.5 eV": 39, "0.75 eV": 32, "1 eV": 25, "1.25 eV": 23, "1.5 eV": 18, "2 eV": 13, "3 eV": 12, "5 eV": 8.8}, "colour_CIELAB": {"L*": 71, "a*": 0, "b*": -1, "C*": 1}, "sunlight_absorbed_by_an_opaque_piece_percent": 50, "daylight_through_a_10_nm_film_percent": 32, "width_of_hyperbolic_range_eV": 0.0, "absorption_of_a_small_sphere_in_water_um2_per_um3": {"400 to 700 nm": 15, "700 to 1350 nm": 7.0}, "mean_interband_ε2_from_800_to_2500_nm": 26}, "ground_state": {"method": "r²SCAN", "program": "dft", "energy_above_hull_meV_per_atom": 21, "magnetic_order": "none"}, "notes_on_the_results": {"notes": ["The free electrons' plasma energy is 3.37 eV (3.8 across c and 2.3 along c). The plasmon is given for light polarised across c, where the crystal conducts best. That polarisation's ε₁ first rises through zero at 1.08 eV, but with an ε₂ of 18 that is too damped to count as a plasmon. The lowest zero that is sharp, or has little loss, is the plasmon at 16.00 eV.", "For light polarised across c, the ε₂ of the transitions between bands is already over 1 at 0.3 eV, the lowest energy that is looked at, so no onset is given. A clear window, in which it stays under 1 just above the plasmon, is looked for only where the plasmon lies under 5 eV.", "At 633 nm, depending on the polarisation, it reflects 43% across c and 45% along c, a contrast of 2 points.", "The absorption of a small sphere of it in water has no strong, clear peak between 0.5 and 5 eV, but rises to 47 μm² per μm³ by 5 eV. The sphere's plasmon needs ε₁ near −3.5 and a small ε₂.", "From 4.80 eV to 5.83 eV, ε₁ is negative for one polarisation and positive for another, and that is the widest of several such stretches. But to count as hyperbolic it has to be larger in size than ε₂ in both, and no such range is 0.05 eV wide. Within that stretch it comes nearest at 5.64 eV, where ε is 1.2 + 7.9i across c and −0.98 + 7.8i along c."]}, "run_times": {"this_property": ["r²SCAN single point with independent-particle optics (10 atoms, 294 k-points, 147-point k-mesh for the optics, 180 bands, k·p interpolation between the k-points): 1.7 min on 4 vCPUs (AMD EPYC)."]}}